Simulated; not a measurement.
{"formula": "MoCo2Rh", "space_group": "Amm2", "property": "magnetocrystalline anisotropy and orbital moments", "method": {"name": "r²SCAN with spin–orbit coupling, in the projected form, by second variation, summed by tetrahedra, without the spins' canting", "program": "dft", "known_error": "On 20 ferromagnetic metals in our tests, given their measured structures and orders, it had the measured easy direction for 16 and the anisotropy constant within a factor of two for 10, but another order can reverse its sign. r²SCAN has no unique form for spins that can tilt. On 60 random magnets with small cells, in the DFT code but with smearing, older PAW data and coarser k-meshes, the spin–orbit part in its multicollinear form, which we trust less, differed from the projected form's by a median of 21%, and had the other sign for 6."}, "notes": ["The anisotropy is for 0 K, and includes the dipolar energy. We haven't tested the orbital moments against measurements.", "The remaining notes are on the crystal's structure and ground state.", "r²SCAN puts the magnetic metals Cr, Fe and Co too low in energy beside many of their compounds, so one that has been made can seem unstable, most of all where that element is among its competing phases.", "r²SCAN can give a metal moments that are too large, or that the real one lacks, and can choose the wrong order."], "values": {"anisotropy_constant_MJ_per_m3": 1.06, "anisotropy_energy_meV_per_magnetic_atom": 0.17, "easy_axis": "a", "hard_axis": "b", "direction_is_clear_of_the_k_point_error": true, "orbital_moments_μB": {"spins along a": {"Mo1": 0.007, "Mo2": 0.002, "Co1": 0.073, "Co2": 0.06, "Co3": 0.076, "Rh": 0.007}, "spins along c": {"Mo1": 0.004, "Mo2": -0.004, "Co1": 0.061, "Co2": 0.058, "Co3": 0.059, "Rh": 0.006}}}, "structure": {"cell": {"a": 4.219, "b": 5.257, "c": 9.071}, "sites": [["Mo", "2a", 0, 0, 0], ["Mo", "2b", 0.5, 0, 0.3422], ["Co", "2a", 0, 0, 0.5082], ["Co", "2b", 0.5, 0, 0.838], ["Co", "4d", 0, 0.2469, 0.7603], ["Rh", "4e", 0.5, 0.2454, 0.5931]], "relaxed_in": "r²SCAN", "starting_structure": "a calculated one from the Open Quantum Materials Database"}, "ground_state": {"method": "r²SCAN", "program": "dft", "energy_above_hull_meV_per_atom": 94, "magnetic_order": "antiferromagnetic"}, "notes_on_the_results": {"notes": ["In the calculated order, spins are parallel out to 2.60 Å, and opposed in all of the Co1–Co3 pairs at 2.61 Å and in none at 2.63 Å. An element's sites are numbered as they come in the structure. The real crystal's pattern can be another.", "Spin–orbit coupling is added to the collinear state by second variation. In r²SCAN the spin moments within atomic spheres are Mo2 ±0.05, Co1 ±1.47, Co2 ±1.45, Co3 ±1.60, Rh ±0.15 μB.", "The easiest direction is a. Spins along c cost 0.166 meV per magnetic atom more, and along b, the hardest, 0.203. The barrier between the first two is K = 1.06 MJ/m³, to within about 0.05 from the k-points and how they are summed.", "In meV per magnetic atom, the energy along c less that along a is made of +0.123 from spin–orbit coupling in second variation with smearing, +0.015 from removing the smearing and +0.027 from the dipolar fields between the atoms (without a sample's shape). Half the change in each element's spin–orbit energy is Mo −0.032, Co +0.131, Rh +0.025. That splits what two elements cause together equally between them, and would add up to the first part if second order were exact.", "Orbital moments are means over a site's atoms, projected on orthogonalised (Löwdin) atomic orbitals, in second variation, and positive where parallel to the atom's spin.", "The dipolar part is summed over the spin density of the run without spin–orbit coupling. It leaves out each atom's field on itself, taking an atom to be all the points that lie nearest to it.", "In its projected form, r²SCAN sees the spin density only along the direction that is being tested, so a tilt of the spins away from that direction has no exchange field. Symmetry lets the spins cant when they lie along some of these directions. The projected form leaves out the energy of that canting, which can exceed the whole anisotropy, and reverse its sign.", "The finest k-mesh has 1,728 points. The directions' energies are summed on it by tetrahedra, which have no smearing but converge more slowly with the k-mesh. The density, the spin and orbital moments and the elements' shares have a Gaussian smearing of 0.1 eV. The PAW data and the cutoff, of 561 eV, are the defaults of the DFT code."]}, "run_times": {"this_property": ["r²SCAN single point (16 atoms, 216 k-points, spin-polarised): 70 s on 8 vCPUs (Intel Xeon).", "NumPy and SciPy, dipolar sum over the spin density: 6 s on 8 vCPUs (Intel Xeon).", "r²SCAN single point with force-theorem magnetic anisotropy, continued from the converged state (16 atoms, 216 k-points, 1,728-point k-mesh for the non-self-consistent bands, spin-polarised): 22 min on 8 vCPUs (Intel Xeon).", "Together these used 3.0 vCPU-hours."]}}